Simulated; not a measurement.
{"formula": "FeV2Se4", "space_group": "C2/m", "property": "magnetic ground state among collinear orders", "method": {"name": "r²SCAN", "program": "dft", "known_error": "On metals of V to Ni other than oxides and halides in our tests, it told rightly whether a magnet has a net moment or is an antiferromagnet in 82 of 96, made strong magnets' net moments 14% too large on average, and gave moments to 13 of 22 that have no magnetic order. Its competing phases and elements may have used any of our builds. Put on one zero, their energies agreed within 0.13 meV per atom in nine of ten, but about one magnetic run in fifty ended in another state."}, "notes": ["The moments are spins alone, and a site's is that within a sphere whose radius is about 0.4 of its atom's shortest bond.", "A label such as Se1 counts that element's sites, in the structure's order.", "Plain r²SCAN's moments in the antiferromagnetic metals that we tested were about right where the measured ones are large, but 1 to 2 μB too high where those are about 2 μB or less. Plain r²SCAN also gives moments, small or large, to many metals that have no magnetic order."], "caution": "Some of these results are doubtful; see the notes after them.", "structure": {"cell": {"a": 13.112, "b": 3.661, "c": 6.394, "beta": 118.18}, "sites": [["Fe", "2a", 0, 0, 0], ["V", "4i", 0.2514, 0, 0.2862], ["Se", "4i", 0.1153, 0, 0.4535], ["Se", "4i", 0.366, 0, 0.0299]], "relaxed_in": "r²SCAN", "starting_structure": "a calculated one from the Materials Project"}, "values": {"magnetic_order": "antiferromagnetic", "kind_of_order_is_decided_in_this_method": true, "net_moment_μB_per_formula_unit": 0.0, "site_moments_μB": {"Fe": [3.48, -3.48], "V": [1.84, -1.84], "Se1": [0.08, -0.08]}, "list_of_orders": [{"order": "parallel spins", "energy_meV_per_magnetic_atom": 0}, {"order": "spins opposed in half of the Fe–V pairs at 2.99 Å, none of the V–V pairs at 3.19 Å, none at 4.12 Å and all at 5.85 Å", "energy_meV_per_magnetic_atom": 7.8}, {"order": "spins opposed in none of the Fe–V pairs at 2.99 Å, none of the V–V pairs at 3.19 Å, all at 4.12 Å and all at 5.85 Å", "energy_meV_per_magnetic_atom": 8.8}, {"order": "Fe opposed to V (spins opposed in all of the Fe–V pairs at 2.99 Å, none of the V–V pairs at 3.19 Å, none at 4.12 Å and none at 5.85 Å)", "energy_meV_per_magnetic_atom": 8.9}, {"order": "the ground state's order (spins opposed in all of the Fe–V pairs at 2.99 Å, half of the V–V pairs at 3.19 Å, half at 4.12 Å and all at 5.85 Å)", "energy_meV_per_magnetic_atom": 10.4}]}, "ground_state": {"method": "r²SCAN", "program": "dft", "energy_above_hull_meV_per_atom": 37}, "notes_on_the_results": {"notes": ["By their coarse meshes of k-points, the list's energies can be several meV off.", "Another structure of this formula, one from the Materials Project in space group Cm, lies 12 meV per atom below the crystal.", "Spins are opposed in all of the Fe–V pairs at 2.92 Å and in half of the V–V pairs at 3.31 Å.", "This is the lowest state found from 19 collinear starts. The list's distances and energies, per Fe or V atom, are from rougher runs with fewer k-points, on the structure relaxed from parallel spins. With the two compared states relaxed and with the full k-points, this state lies 11.9 meV per Fe or V atom below parallel spins. The list leaves out further states, from +12.0 up.", "In its magnetic order, a distortion strains the crystal by up to 1.2% and shifts atoms by up to 0.05 Å, which is averaged out in the structure that is given. Before that averaging, V has 6 Se at 2.48 to 2.70 Å.", "The ground state's bands, in r²SCAN, touch or overlap only slightly, and that functional can close a real gap."]}}